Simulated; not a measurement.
{"layers_of": "Si", "formula": "Si", "series": "Only the coverage changes.", "face": "ZrSi₂(021)", "about": "Part of a network of reactions for the thermal atomic layer deposition of ZrSi2 on itself. The slab was cut from the crystal at rev-vdW-DF2's lattice (a = 3.698, b = 14.789, c = 3.674 Å), and is 8.9 Å thick, with its lowest 56% of atoms held and Si outermost. In rev-vdW-DF2 it had the lowest surface energy, by only 2.8%, of 36 endings of 9 low-index faces that aren't polar, each in its smallest cell, at chemical potentials midway between those of the film's equilibria with its two neighbouring solids. In rev-vdW-DF2's tests of this slab with Cl, CO and an adatom, a finer k-mesh than the energies' moved an energy of adsorption by up to 0.02 eV (1.3%), a wider cell (where the site was the same) by 0.03 eV (2.3%), and more held layers by 0.10 eV (7.1%), where the percentages are of those energies' mean size. By rev-vdW-DF2's static energies this ending would take up more Si even at the film's Si-poor limit, so a lone fragment here binds to a face that would probably be partly covered.", "method": "Plane-wave PAW DFT in our DFT code. rev-vdW-DF2 made the structures and vibrations, from starts that learned potentials proposed, and r²SCAN+rVV10, optB88-vdW and RPBE are single points on those structures. optB88-vdW is close kin to rev-vdW-DF2, so their agreement shows little. RPBE has no dispersion, so it binds large fragments too weakly, to the slab and to each other. A star marks what is adsorbed. Energies are electronic, with no zero-point energy unless they say so. PET-MAD ran with D3 dispersion. The slab is Zr18Si36, with its lowest 30 atoms held, in a cell of 0.92 nm² by 25 Å, with a dipole correction. Its k-mesh is 2×2 shifted for structures and 3×3 for energies, which are extrapolated from a Gaussian smearing of 0.2 eV. Each energy had a search for lower electronic states. rev-vdW-DF2's also tested for a magnet, and the other methods have spin only where it found one. Each layer is the lowest that was found with every copy whole and touching the slab, and with no atom of the slab over about 1.8 Å from its site. It has to repeat with the cell, so an order that doesn't fit is missed. Copies may not come within bonding distance, of about 1.25 single bonds, except by metal, Si or B atoms, or as bare P. Nothing here tests a layer against breaking up, or against a compound of the film.", "known_errors": ["Against 9 binding energies of H, O and small molecules on Ru, Rh and Ir, derived from measurements, the mean absolute error was 0.33 eV (29% of the mean size) in rev-vdW-DF2, 0.49 (43%) in r²SCAN+rVV10, 0.33 (29%) in optB88-vdW and 0.29 (25%) in RPBE. In rev-vdW-DF2, all of them were too strong. RPBE's error is mostly that of NH₃ and two alkanes, which it binds too weakly or not at all. In rev-vdW-DF2, 7 differences between them of over 0.2 eV (0.61 on average) were 25% off, and 100% had the right sign. So rev-vdW-DF2 missed our pass mark (0.2 eV and 25%, with differences under 50% off and 85% right in sign). Trends between faces are barely tested. No measured case had a halogen, a precursor or a large ligand, or was on Mo or a compound.", "Against the 7 densest layers seen in vacuum on Ru and Rh, the mean absolute error was 0.10 of a layer (17% of the mean size) in rev-vdW-DF2, 0.14 (23%) in r²SCAN+rVV10, 0.10 (17%) in optB88-vdW and 0.08 (14%) in RPBE. Ours end where one more molecule binds by under 30 kT, partly at assumed temperatures, and Cl's and Br's were 56% and 31% too dense in rev-vdW-DF2, though slow sticking may limit the measured ones. Against 2 measured falls of binding with coverage on Ru, the mean absolute error was 0.18 eV (41% of the mean size) in rev-vdW-DF2, 0.15 (34%) in r²SCAN+rVV10, 0.18 (40%) in optB88-vdW and 0.07 (16%) in RPBE. So rev-vdW-DF2 met our pass mark (20% in the layers, and 0.2 eV and 50% in the falls). No measured case was of a large ligand, or on Mo or a compound.", "For 42 random fragments and faces, a search twice as long from another seed differed by 0.010 eV a copy on average over 216 counts (4% of their mean change with coverage), and 0.24 at worst, where no atom of the slab had moved by over 0.8 Å. Where one had, it was 0.037 eV a copy on average over 69 counts (11% of their mean change with coverage), and 0.23 at worst.", "In 54 random cases with no spin in the narrower cells, VASP's r²SCAN+rVV10 gave the changes in a copy's mean energy with coverage within 0.011 eV of this program's on average (2.4% of their mean size), and 0.05 eV at worst."], "search": "At each count the learned potential PET-MAD began 64 to 112 relaxations, of ordered and random arrangements and of changes to the lowest. Another learned potential also ranked the lowest, with short anneals. DFT relaxed up to 4 of each count, and a lower one may exist.", "reaction": "SiH4(g) → Si* + 2 H2(g)", "how_to_read": "A further copy's energy is the mean for those added since the row before. Structures have z from the clean slab's highest atom. Only the last listed copy vibrates, with everything else still, and it needn't be a typical one.", "clean_face_in_rev-vdW-DF2": {"sides_Å": [[9.95, 0.0], [-3.76, 9.21]], "repeats_of_its_smallest_cell": 3, "work_function_eV": 4.95, "highest_atoms_Å": "Si 7.22 1.83 -2.34; Si -0.66 4.90 -2.34; Si 1.40 7.97 -2.34; Si 4.32 6.01 -1.93; Si -3.57 9.08 -1.93; Si 2.26 2.94 -1.93; Zr 6.62 4.46 -1.29; Zr -1.27 7.53 -1.29; Zr 4.56 1.40 -1.29; Zr -0.40 2.49 -1.06; Zr 1.67 5.56 -1.06; Zr 3.73 8.63 -1.06; Si 3.88 4.08 -0.41; Si 5.93 7.15 -0.41; Si 1.81 1.01 -0.41; Si 7.02 1.96 0.00; Si -0.86 5.03 0.00; Si 1.20 8.10 0.00"}, "layers": [{"copies": 1, "per_nm²": 1.1, "each_further_copy_eV": {"rev-vdW-DF2": -0.44, "r²SCAN+rVV10": -0.41, "optB88-vdW": -0.34, "RPBE": -0.23, "range": "0.21 eV, 59% of their mean size (0.10 eV without RPBE)", "signs": "agree"}, "in_rev-vdW-DF2": {"copies_by_their_bonds": {"Si to 2 Si and 2 Zr": 1}, "bonds_to_the_slab_Å": {"Si–Si": "2.29 to 2.34", "Si–Zr": "3.04"}, "mean_bader_charge_e": -0.11, "work_function_eV": 4.96, "largest_move_of_a_slab_atom_Å": 0.08, "the_last_copy's_wavenumbers_cm-1": "96 236 322", "structure_Å": "Si 7.32 6.22 1.08"}}, {"copies": 4, "per_nm²": 4.4, "each_further_copy_eV": {"rev-vdW-DF2": -0.35, "r²SCAN+rVV10": -0.27, "optB88-vdW": -0.22, "RPBE": -0.14, "range": "0.21 eV, 86% of their mean size (0.13 eV without RPBE)", "signs": "agree"}, "mean_of_all_copies_eV": {"rev-vdW-DF2": -0.37, "r²SCAN+rVV10": -0.31, "optB88-vdW": -0.25, "RPBE": -0.16}, "in_rev-vdW-DF2": {"copies_by_their_bonds": {"Si to 2 Si and 2 Zr": 3, "Si to 2 Si and 1 Zr": 1}, "bonds_to_the_slab_Å": {"Si–Si": "2.33 to 2.46", "Si–Zr": "2.87 to 3.34"}, "to_the_nearest_other_copy_Å": "2.44 to 2.56", "contacts_of_bonding_length_between_copies": {"Si–Si": 2}, "mean_bader_charge_e": -0.06, "work_function_eV": 5.0, "largest_move_of_a_slab_atom_Å": 0.16, "the_last_copy_is_bonded": "Si to 2 Si and 2 Zr", "the_last_copy's_wavenumbers_cm-1": "143 201 279", "structure_Å": "Si 7.37 6.28 1.14; Si 5.04 2.77 1.13; Si 3.56 0.69 1.20; Si -0.22 6.82 1.41"}}, {"copies": 6, "per_nm²": 6.6, "each_further_copy_eV": {"rev-vdW-DF2": -0.53, "r²SCAN+rVV10": -0.42, "optB88-vdW": -0.45, "RPBE": -0.17, "range": "0.36 eV, 92% of their mean size (0.11 eV without RPBE)", "signs": "agree"}, "mean_of_all_copies_eV": {"rev-vdW-DF2": -0.42, "r²SCAN+rVV10": -0.35, "optB88-vdW": -0.31, "RPBE": -0.17}, "in_rev-vdW-DF2": {"copies_by_their_bonds": {"Si to 1 Si and 2 Zr": 3, "Si to 1 Si and 1 Zr": 3}, "bonds_to_the_slab_Å": {"Si–Si": "2.29 to 2.40", "Si–Zr": "2.83 to 3.02"}, "to_the_nearest_other_copy_Å": "2.34", "contacts_of_bonding_length_between_copies": {"Si–Si": 6}, "mean_bader_charge_e": -0.14, "work_function_eV": 5.04, "largest_move_of_a_slab_atom_Å": 0.23, "the_last_copy_is_bonded": "Si to 1 Si and 1 Zr", "the_last_copy's_wavenumbers_cm-1": "225 268 325", "structure_Å": "Si 2.79 7.04 1.02; Si -5.10 10.11 1.02; Si 0.72 3.97 1.02; Si 4.93 7.82 1.54; Si 0.81 1.69 1.54; Si 2.87 4.75 1.54"}}, {"copies": 7, "per_nm²": 7.6, "each_further_copy_eV": {"rev-vdW-DF2": 0.12, "r²SCAN+rVV10": 0.29, "optB88-vdW": 0.28, "RPBE": 0.34, "range": "0.22 eV, 85% of their mean size (0.17 eV without RPBE)", "signs": "agree"}, "mean_of_all_copies_eV": {"rev-vdW-DF2": -0.35, "r²SCAN+rVV10": -0.26, "optB88-vdW": -0.23, "RPBE": -0.09}, "in_rev-vdW-DF2": {"copies_by_their_bonds": {"Si to 1 Si and 2 Zr": 3, "Si to 1 Si and 1 Zr": 3, "Si to 2 Si and 2 Zr": 1}, "bonds_to_the_slab_Å": {"Si–Si": "2.30 to 2.44", "Si–Zr": "2.83 to 3.21"}, "to_the_nearest_other_copy_Å": "2.35 to 2.76", "contacts_of_bonding_length_between_copies": {"Si–Si": 8}, "mean_bader_charge_e": -0.11, "work_function_eV": 4.96, "largest_move_of_a_slab_atom_Å": 0.28, "the_last_copy_is_bonded": "Si to 2 Si and 2 Zr", "the_last_copy's_wavenumbers_cm-1": "135 209 227", "structure_Å": "Si 2.75 7.06 1.03; Si 8.62 0.95 1.10; Si 0.68 3.94 1.10; Si 4.91 7.83 1.59; Si 0.88 1.63 1.50; Si 2.85 4.77 1.59; Si 7.91 3.60 1.44"}}, {"copies": 8, "per_nm²": 8.7, "each_further_copy_eV": {"rev-vdW-DF2": 0.03, "r²SCAN+rVV10": 0.07, "optB88-vdW": 0.15, "RPBE": 0.3, "range": "0.27 eV, 196% of their mean size (0.12 eV without RPBE)", "signs": "too near zero to tell"}, "mean_of_all_copies_eV": {"rev-vdW-DF2": -0.3, "r²SCAN+rVV10": -0.22, "optB88-vdW": -0.18, "RPBE": -0.04}, "in_rev-vdW-DF2": {"copies_by_their_bonds": {"Si to 1 Si and 2 Zr": 3, "Si to 1 Si and 1 Zr": 3, "Si to 2 Si and 2 Zr": 1, "Si to 2 Si and 1 Zr": 1}, "bonds_to_the_slab_Å": {"Si–Si": "2.28 to 2.50", "Si–Zr": "2.85 to 3.38"}, "to_the_nearest_other_copy_Å": "2.32 to 2.57", "contacts_of_bonding_length_between_copies": {"Si–Si": 9}, "mean_bader_charge_e": -0.1, "work_function_eV": 5.01, "largest_move_of_a_slab_atom_Å": 0.4, "the_last_copy_is_bonded": "Si to 2 Si and 1 Zr", "the_last_copy's_wavenumbers_cm-1": "161 190 220", "structure_Å": "Si 2.76 7.03 1.14; Si 8.50 0.97 1.21; Si 0.68 4.04 1.10; Si 4.93 7.87 1.49; Si 0.74 1.72 1.47; Si 2.86 4.74 1.55; Si 2.84 -0.01 1.28; Si 7.60 7.06 1.36"}}, {"copies": 10, "per_nm²": 10.9, "each_further_copy_eV": {"rev-vdW-DF2": -0.13, "r²SCAN+rVV10": -0.02, "optB88-vdW": 0.01, "RPBE": 0.08, "range": "0.21 eV, of values near zero (0.14 eV without RPBE)", "signs": "differ, but only by RPBE's"}, "mean_of_all_copies_eV": {"rev-vdW-DF2": -0.27, "r²SCAN+rVV10": -0.18, "optB88-vdW": -0.14, "RPBE": -0.02}, "in_rev-vdW-DF2": {"copies_by_their_bonds": {"Si to 2 Si and 1 Zr": 6, "Si to 1 Si and 1 Zr": 3, "Si to 1 Si and 2 Zr": 1}, "bonds_to_the_slab_Å": {"Si–Si": "2.38 to 2.66", "Si–Zr": "2.89 to 3.34"}, "to_the_nearest_other_copy_Å": "2.40 to 2.75", "contacts_of_bonding_length_between_copies": {"Si–Si": 13}, "mean_bader_charge_e": -0.04, "work_function_eV": 4.79, "largest_move_of_a_slab_atom_Å": 0.26, "the_last_copy_is_bonded": "Si to 2 Si and 1 Zr", "the_last_copy's_wavenumbers_cm-1": "216 264 289", "structure_Å": "Si 0.98 1.57 1.53; Si 3.12 4.62 1.55; Si -0.47 7.00 1.52; Si 3.32 2.17 1.21; Si 2.42 7.28 1.78; Si 5.15 7.64 1.55; Si -2.45 8.38 1.21; Si 5.46 5.24 1.19; Si 5.36 0.86 1.52; Si 7.43 3.92 1.53"}}, {"copies": 12, "per_nm²": 13.1, "each_further_copy_eV": {"rev-vdW-DF2": 0.01, "r²SCAN+rVV10": 0.05, "optB88-vdW": 0.17, "RPBE": 0.25, "range": "0.24 eV, 200% of their mean size (0.16 eV without RPBE)", "signs": "too near zero to tell"}, "mean_of_all_copies_eV": {"rev-vdW-DF2": -0.22, "r²SCAN+rVV10": -0.14, "optB88-vdW": -0.09, "RPBE": 0.02}, "in_rev-vdW-DF2": {"copies_by_their_bonds": {"Si to 2 Si and 1 Zr": 6, "Si to 1 Si and 1 Zr": 3, "Si to 1 Si and 2 Zr": 2, "Si to 1 Si": 1}, "bonds_to_the_slab_Å": {"Si–Si": "2.39 to 2.74", "Si–Zr": "2.88 to 3.26"}, "to_the_nearest_other_copy_Å": "2.32 to 2.46", "contacts_of_bonding_length_between_copies": {"Si–Si": 16}, "mean_bader_charge_e": -0.07, "work_function_eV": 4.67, "largest_move_of_a_slab_atom_Å": 0.33, "the_last_copy_is_bonded": "Si to 2 Si and 1 Zr", "the_last_copy's_wavenumbers_cm-1": "207 243 276", "structure_Å": "Si 0.81 1.56 1.47; Si 3.14 4.71 1.54; Si -0.67 7.09 1.54; Si 3.09 2.31 1.31; Si 2.71 7.08 1.27; Si 8.37 0.91 1.58; Si 5.03 7.69 1.52; Si -2.55 8.40 1.24; Si 5.48 5.24 1.23; Si 5.02 1.03 1.61; Si 1.16 8.10 2.83; Si 7.46 3.92 1.55"}}, {"copies": 14, "per_nm²": 15.3, "each_further_copy_eV": {"rev-vdW-DF2": -0.09, "r²SCAN+rVV10": 0.01, "optB88-vdW": 0.03, "RPBE": 0.19, "range": "0.28 eV, of values near zero (0.12 eV without RPBE)", "signs": "differ, but only by RPBE's"}, "mean_of_all_copies_eV": {"rev-vdW-DF2": -0.2, "r²SCAN+rVV10": -0.12, "optB88-vdW": -0.08, "RPBE": 0.05}, "in_rev-vdW-DF2": {"copies_by_their_bonds": {"Si to 2 Si and 1 Zr": 5, "Si to 1 Si": 3, "Si to 1 Si and 2 Zr": 3, "Si to 1 Si and 1 Zr": 3}, "bonds_to_the_slab_Å": {"Si–Si": "2.36 to 2.71", "Si–Zr": "2.75 to 3.08"}, "to_the_nearest_other_copy_Å": "2.28 to 2.47", "contacts_of_bonding_length_between_copies": {"Si–Si": 21}, "mean_bader_charge_e": -0.07, "work_function_eV": 4.74, "largest_move_of_a_slab_atom_Å": 0.24, "the_last_copy_is_bonded": "Si to 2 Si and 1 Zr", "the_last_copy's_wavenumbers_cm-1": "179 270 272", "structure_Å": "Si 3.28 2.33 1.27; Si 1.34 10.24 1.75; Si 7.05 1.94 2.81; Si 2.71 7.12 1.31; Si 8.62 0.89 1.28; Si 7.16 4.10 1.75; Si 1.00 8.10 2.77; Si 0.90 1.68 1.56; Si 2.87 4.75 1.50; Si 5.27 5.29 1.27; Si 4.97 7.74 1.56; Si 0.62 4.01 1.31; Si -0.93 5.22 2.77; Si 9.05 7.29 1.42"}}, {"copies": 15, "per_nm²": 16.4, "each_further_copy_eV": {"rev-vdW-DF2": -0.27, "r²SCAN+rVV10": -0.28, "optB88-vdW": -0.08, "RPBE": -0.03, "range": "0.25 eV, 152% of their mean size (0.20 eV without RPBE)", "signs": "too near zero to tell"}, "mean_of_all_copies_eV": {"rev-vdW-DF2": -0.21, "r²SCAN+rVV10": -0.13, "optB88-vdW": -0.08, "RPBE": 0.04}, "in_rev-vdW-DF2": {"copies_by_their_bonds": {"Si to 2 Si and 1 Zr": 6, "Si to 1 Si": 3, "Si to 1 Si and 1 Zr": 3, "Si to 1 Si and 2 Zr": 3}, "bonds_to_the_slab_Å": {"Si–Si": "2.34 to 2.77", "Si–Zr": "2.96 to 3.05"}, "to_the_nearest_other_copy_Å": "2.26 to 2.40", "contacts_of_bonding_length_between_copies": {"Si–Si": 24}, "mean_bader_charge_e": -0.07, "work_function_eV": 4.73, "largest_move_of_a_slab_atom_Å": 0.27, "the_last_copy_is_bonded": "Si to 1 Si and 2 Zr", "the_last_copy's_wavenumbers_cm-1": "235 306 366", "structure_Å": "Si 6.94 2.02 2.87; Si -0.95 5.09 2.87; Si 1.12 8.16 2.87; Si 7.34 8.44 1.29; Si 3.21 2.30 1.29; Si 5.27 5.37 1.29; Si 7.11 4.13 1.73; Si -0.77 7.20 1.73; Si 5.05 1.06 1.73; Si 2.88 4.75 1.53; Si 4.94 7.82 1.53; Si -2.95 10.89 1.53; Si 4.73 10.19 1.30; Si 0.60 4.05 1.30; Si 2.67 7.12 1.30"}}, {"copies": 16, "per_nm²": 17.5, "each_further_copy_eV": {"rev-vdW-DF2": 1.85, "r²SCAN+rVV10": 2.17, "optB88-vdW": 2.08, "RPBE": 2.07, "range": "0.32 eV, 16% of their mean size (0.32 eV without RPBE)", "signs": "agree"}, "mean_of_all_copies_eV": {"rev-vdW-DF2": -0.08, "r²SCAN+rVV10": 0.02, "optB88-vdW": 0.06, "RPBE": 0.17}, "in_rev-vdW-DF2": {"copies_by_their_bonds": {"Si to 1 Si and 1 Zr": 5, "no bond to the slab": 3, "Si to 1 Si and 2 Zr": 3, "Si to 2 Si and 1 Zr": 2, "Si to 1 Si": 2, "Si to 2 Si and 2 Zr": 1}, "bonds_to_the_slab_Å": {"Si–Si": "2.31 to 2.60", "Si–Zr": "2.84 to 3.11"}, "to_the_nearest_other_copy_Å": "2.26 to 2.43", "contacts_of_bonding_length_between_copies": {"Si–Si": 31}, "mean_bader_charge_e": -0.05, "work_function_eV": 4.47, "largest_move_of_a_slab_atom_Å": 0.31, "the_last_copy_is_bonded": "Si to 2 Si and 2 Zr", "the_last_copy's_wavenumbers_cm-1": "230 287 326", "structure_Å": "Si 6.85 2.07 2.89; Si -0.34 5.37 3.08; Si 1.09 7.47 3.09; Si -2.64 8.45 1.34; Si 3.24 2.05 1.49; Si 5.50 5.42 1.49; Si 7.51 4.45 2.19; Si -0.76 7.20 1.53; Si 4.89 0.55 2.20; Si 3.02 4.65 1.43; Si 4.88 7.84 1.58; Si 0.77 1.72 1.58; Si 8.45 1.00 1.42; Si 0.72 4.11 1.30; Si 2.65 6.98 1.30; Si 5.39 3.05 1.08"}}], "denser_layers": "With 17 copies PET-MAD's relaxations left no such layer: a copy rose out of contact with the slab (32 starts). DFT didn't try that count. So the last row is where the search ended, and a real layer may saturate before or after it.", "unevenness": "In rev-vdW-DF2 these counts lie above patches of a thinner and a denser layer: 4 (0.22 eV a cell), 7 (0.18 eV a cell), 8 (0.27 eV a cell), 12 (0.27 eV a cell). Either the copies gather into islands, or the cell or the search missed a lower arrangement.", "whether_the_methods_agree_on_further_copies": {"margin_eV": 0.05, "on_each_member's_sign": {"agree": 5, "disagree": 2, "too_close_to_tell": 3}, "on_each_pair's_order": {"agree": 38, "disagree": 1, "too_close_to_tell": 6}}, "run_times": ["a search for a fragment's layers with the learned potential PET-MAD (74 atoms): 1,661 s on 16 vCPUs (AMD EPYC).", "anneals by molecular dynamics, and relaxations with a learned potential, and not DFT, 10 runs (55 to 70 atoms): 21 to 123 s each on one shared H100.", "relaxations with a learned potential, and not DFT, 10 runs (55 to 70 atoms): 1 to 2 s each on one shared H100.", "rev-vdW-DF2 relaxation of a slab in our DFT code, 31 runs (54 to 70 atoms): 18 to 174 s each on 16 vCPUs (AMD EPYC, Intel Xeon).", "rev-vdW-DF2 single point on a slab in our DFT code, with a search for lower electronic states, 12 runs (54 to 70 atoms): 11 to 719 s each on 16 vCPUs (AMD EPYC, Intel Xeon).", "r²SCAN+rVV10 single point on a slab in our DFT code, with a search for lower electronic states, 11 runs (54 to 70 atoms): 63 to 314 s each on 16 vCPUs (AMD EPYC, Intel Xeon).", "optB88-vdW single point on a slab in our DFT code, with a search for lower electronic states, 11 runs (54 to 70 atoms): 23 to 75 s each on 16 vCPUs (AMD EPYC, Intel Xeon).", "RPBE single point on a slab in our DFT code, with a search for lower electronic states, 11 runs (54 to 70 atoms): 16 to 62 s each on 16 vCPUs (AMD EPYC, Intel Xeon).", "rev-vdW-DF2 force constants of an adsorbate by finite differences in our DFT code, 10 runs (55 to 70 atoms): 46 to 104 s each on 16 vCPUs (AMD EPYC, Intel Xeon)."]}